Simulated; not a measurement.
{"formula": "Ba2CoO4", "space_group": "P2_1/c", "property": "electric field gradients and quadrupole couplings", "method": {"name": "r²SCAN+U (U = 2.3 eV on Co)", "program": "dft", "known_error": "In our tests on 74 crystals, none a known magnet or with a U, 83 quadrupole couplings lay typically 10% from the measured ones, but small ones can be far off, and in four salts with nearly degenerate d orbitals Fe's Mössbauer splittings were mostly 1.6 to 3 times too large."}, "notes": ["The gradients are for atoms at rest. Vzz is the tensor's principal value of largest size. A coupling is the size of eQVzz/h, for the isotope's tabulated quadrupole moment Q (Stone, IAEA, INDC(NDS)-0833, 2021). A site's number counts its element's sites in the structure's order.", "The gradients are those of the magnetic state, whose order, uneven filling of the orbitals or slight distortion can give a site a gradient or an asymmetry that the structure's symmetry forbids. Where it makes a site's atoms differ, the largest is given. An NQR line leaves out the hyperfine field of that order, which would split it.", "The remaining notes are on the crystal's structure and ground state.", "In our tests on oxides, the gap in r²SCAN with a U missed measured ones by 0.5 eV on average, and was about as often too wide as too narrow.", "r²SCAN+U can choose the wrong magnetic order, or give one to a crystal that really has none."], "structure": {"cell": {"a": 5.993, "b": 7.627, "c": 11.764, "beta": 117.89}, "sites": [["Ba", "4e", 0.0395, 0.0039, 0.3085], ["Ba", "4e", 0.3195, 0.1518, 0.0802], ["Co", "4e", 0.3369, 0.7233, 0.0813], ["O", "4e", 0.1382, 0.6729, 0.6379], ["O", "4e", 0.2348, 0.683, 0.4233], ["O", "4e", 0.2964, 0.0076, 0.5754], ["O", "4e", 0.3397, 0.2198, 0.821]], "relaxed_in": "r²SCAN+U (U = 2.3 eV on Co)", "starting_structure": "a calculated one from the Materials Project"}, "values": {"sites": {"Ba1": {"Vzz_1e21_V_per_m2": 8.95, "asymmetry": 0.77, "isotope": "137Ba", "quadrupole_coupling_size_MHz": 51.1, "highest_NQR_line_MHz": 28.0}, "Ba2": {"Vzz_1e21_V_per_m2": -8.18, "asymmetry": 0.6, "isotope": "137Ba", "quadrupole_coupling_size_MHz": 46.7, "highest_NQR_line_MHz": 24.7}, "Co": {"Vzz_1e21_V_per_m2": 2.65, "asymmetry": 0.55, "Vzz_axis": "along c", "isotope": "59Co", "quadrupole_coupling_size_MHz": 26.9, "highest_NQR_line_MHz": 5.59}, "O1": {"Vzz_1e21_V_per_m2": 3.31, "asymmetry": 0.07, "isotope": "17O", "quadrupole_coupling_size_MHz": 2.05, "highest_NQR_line_MHz": 0.614}, "O2": {"Vzz_1e21_V_per_m2": 3.41, "asymmetry": 0.03, "isotope": "17O", "quadrupole_coupling_size_MHz": 2.11, "highest_NQR_line_MHz": 0.633}, "O3": {"Vzz_1e21_V_per_m2": 2.58, "asymmetry": 0.4, "isotope": "17O", "quadrupole_coupling_size_MHz": 1.6, "highest_NQR_line_MHz": 0.465}, "O4": {"Vzz_1e21_V_per_m2": 2.85, "asymmetry": 0.66, "isotope": "17O", "quadrupole_coupling_size_MHz": 1.77, "highest_NQR_line_MHz": 0.494}}}, "ground_state": {"method": "r²SCAN+U", "program": "dft", "energy_above_hull_meV_per_atom": 0, "magnetic_order": "antiferromagnetic"}, "notes_on_the_results": {"notes": ["By Löwdin's projections, Co's d orbitals hold 6.90 electrons, and dxy + dx²−y² − (dxz + dyz)/2 − dz² is +0.01, with z along the axis of Vzz. These counts move charge from anions to cations, so they compare only between sites with like neighbours, and to about 0.03 electron. A positive imbalance makes Vzz more positive, but uneven p orbitals, which aren't counted, often outweigh it."]}, "run_times": {"this_property": ["r²SCAN+U single point with electric field gradients (56 atoms, 48 k-points, spin-polarised): 79 s on 16 vCPUs (AMD EPYC).", "r²SCAN+U single point (56 atoms, 48 k-points, spin-polarised): 1.7 min on 16 vCPUs (AMD EPYC).", "Together these used 49 vCPU-minutes."]}}